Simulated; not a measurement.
{"formula": "YbAuIn2", "space_group": "Cmcm", "property": "Mössbauer parameters", "of": {"nucleus": "197Au"}, "method": {"name": "r²SCAN", "program": "dft", "known_error": "Those of linear gold(I) were 11 to 38% too small, and those of square-planar gold(III) up to 1.9 mm/s off, most of all where the measured one is near zero."}, "notes": ["Spin–orbit coupling is left out, which can move the gradients at and beside Yb, Au and In. In our tests it moved some heavy elements' by next to nothing, and Bi's in Bi₂Se₃ by over half.", "The line was fitted to shifts from −1.47 to +2.45 mm/s, so one outside that range may be further off.", "The remaining notes are on the crystal's structure and ground state.", "r²SCAN binds trivalent Yb too weakly, by about 0.6 eV for each Yb atom beyond its usual error, and divalent YbCl₂ by 0.4, in our tests against measurement. It also puts Yb's filled 4f levels too high, which narrows the gap of a compound of divalent Yb or closes it."], "structure": {"cell": {"a": 4.557, "b": 10.771, "c": 7.557}, "sites": [["Yb", "4c", 0, 0.0762, 0.25], ["Au", "4c", 0, 0.7893, 0.25], ["In", "8f", 0, 0.3664, 0.0499]], "relaxed_in": "r²SCAN", "starting_structure": "a measured one from the Crystallography Open Database"}, "values": {"sites": {"Au": {"isomer_shift_mm_per_s": null, "quadrupole_splitting_mm_per_s": 0.72, "Vzz_1e21_V_per_m2": 6.68, "asymmetry": 0.35, "Vzz_axis": "along c"}}}, "ground_state": {"method": "r²SCAN", "program": "dft", "energy_above_hull_meV_per_atom": 0, "magnetic_order": "none"}, "notes_on_the_results": {"notes": ["The parameters are for atoms at rest. Velocities are for the γ ray of 77.3 keV. The splitting has the sign of eQVzz, for the ground level's tabulated quadrupole moment Q of +547 mb (Stone, IAEA, INDC(NDS)-0833, 2021).", "At Au the isomer shift comes out as +3.47 mm/s.", "By Löwdin's projections in the DFT code, Au's d orbitals hold 9.57 electrons, and dxy + dx²−y² − (dxz + dyz)/2 − dz² is +0.01, with z along the axis of Vzz. These counts move charge from anions to cations, so they compare only between sites with like neighbours, and to about 0.03 electron. A positive imbalance makes Vzz more positive, but uneven p orbitals, which aren't counted, often outweigh it.", "The isomer shift is against a source in Pt, from the density at the nucleus by a straight line that is fitted to the measured shifts of 12 sites. It misses those by nearly a fifth of their range, so the shift isn't given as a value."]}, "run_times": {"this_property": ["r²SCAN single point with electric field gradients (8 atoms, 2,240 k-points): 2.0 min on 4 vCPUs (Intel Xeon).", "r²SCAN single point with electric field gradients on a coarser k-mesh as a check (8 atoms, 960 k-points): 30 s on 4 vCPUs (Intel Xeon).", "r²SCAN single point (8 atoms, 540 k-points): 57 s on 4 vCPUs (AMD EPYC).", "Together these used 14 vCPU-minutes."]}}